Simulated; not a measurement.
{"formula": "Ag2PdO2", "space_group": "Immm", "property": "relaxed structure and ground state", "method": {"name": "HSEsol", "program": "dft", "in_general": "The crystal is relaxed with density functional theory in a plane-wave PAW code, using HSEsol, a hybrid of PBEsol with a quarter of exact exchange at short range, with spin. DFT starts from a learned potential's guess (PET-MAD or PET-OMat) where that lies near the starting structure, and from the starting structure too where the guess goes far. A few collinear magnetic orders are tried wherever a moment survives, and the relaxation keeps the starting symmetry unless such an order lowers it. All this is at 0 K, for perfectly ordered crystals, without zero-point energy, spin–orbit coupling, a Hubbard U or long-range dispersion forces. Here r²SCAN relaxes each crystal first and searches its magnetic orders. HSEsol then relaxes it again on a coarser k-mesh, and its energy is corrected to the usual mesh by the change that r²SCAN shows between the two. In HSE06, where we tested it, that leaves an error of about 2 meV per atom in an insulator, and up to 20 in a metal. Where both functionals give a crystal no moments and a gap of over 0.15 eV, and r²SCAN shows that the coarser mesh displaces its structure, that is corrected in the same way.", "caveats": ["HSEsol keeps HSE06's screening length, which HSE06's authors chose partly by its agreement with 13 solids' measured band gaps, and this crystal may have been among them."]}, "structure": {"cell": {"a": 2.982, "b": 4.47, "c": 9.973}, "sites": [["Ag", "4i", 0, 0, 0.3564], ["Pd", "2a", 0, 0, 0], ["O", "4j", 0.5, 0, 0.135]], "relaxed_in": "HSEsol", "starting_structure": "a measured one from the Crystallography Open Database", "before_relaxation": {"space_group": "Immm", "cell": {"a": 3.008, "b": 4.555, "c": 9.898}, "sites": [["Ag", "4i", 0, 0, 0.3576], ["Pd", "2a", 0, 0, 0], ["O", "4j", 0.5, 0, 0.1373]]}}, "values": {"volume_Å3_per_atom": 13.29, "density_g_per_cm3": 8.85, "formation_energy_eV_per_atom": -0.237, "band_gap_eV": 1.02, "least_direct_gap_eV": 2.25, "magnetic_order": "none"}, "measured": ["Measured at an unlisted temperature: a = 3.008 Å, b = 4.555 Å and c = 9.898 Å (Schreyer and Jansen, Solid State Sciences, 2001; COD 1509691). The relaxed volume is 2.0% smaller. In the measured cell, the relaxed fractional coordinates put every atom within 0.03 Å of its measured place."], "notes_on_the_results": {"notes": ["Relaxed Ag₂PdO₂: space group Immm, 5 atoms in the primitive cell, 13.29 Å³ per atom, 8.85 g/cm³", "Neighbours: Ag has 4 O (2 at 2.24 and 2 at 2.66 Å, the nearest two 176° apart), 3 Ag (1 at 2.86 and 2 at 2.98 Å) and 4 Pd at 3.04 Å. Pd has 4 O at 2.01 Å, 2 Pd at 2.98 Å and 8 Ag at 3.04 Å. O has 2 Pd at 2.01 Å (96° apart) and 4 Ag (2 at 2.24 and 2 at 2.66 Å).", "Formation energy: −0.237 eV per atom, from fcc Ag (space group Fm-3m), fcc Pd (space group Fm-3m, ferromagnetic in the lowest state that our search found in HSEsol, unlike the real metal) and O₂ molecules.", "Magnetism: no moments. No lower state with moments came from a search in r²SCAN, or from a start with high spins in HSEsol.", "r²SCAN had relaxed the crystal to 13.62 Å³ per atom.", "Band gap (HSEsol): 1.02 eV, indirect, from the zone-boundary point k = (0.5, 0.5, 0.5) to Γ. The least direct gap is 2.25 eV, at the zone-boundary point k = (0.5, 0.5, 0.5). On this structure r²SCAN's gap is 0.20 eV, and its least direct gap is 1.22 eV. Here k is in the reciprocal axes of the conventional cell."]}, "run_times": {"this_calculation": ["r²SCAN single point, 6 runs (5 atoms): from 2 s (135 k-points) to 15 s (135 k-points, spin-polarised) on 4 vCPUs (AMD EPYC), summing to 50 s.", "r²SCAN relaxation, 2 runs (5 atoms): 23 s (320 k-points, 9 steps) and 25 s (512 k-points, 2 steps) on 4 vCPUs (AMD EPYC).", "HSEsol single point, 4 runs (5 atoms, 135 k-points): from 14 s to 30 s (spin-polarised) on 16 vCPUs (AMD EPYC), summing to 89 s.", "PBEsol+U single point (5 atoms, 48 k-points, spin-polarised): 3 s on 4 vCPUs (AMD EPYC).", "HSEsol relaxation (5 atoms, 135 k-points, 8 steps): 95 s on 16 vCPUs (AMD EPYC).", "r²SCAN single point with band energies, 2 runs (5 atoms, 432 k-points): 4 s (bands at 21 k-points) and 9 s (bands at 307 k-points) on 4 vCPUs (AMD EPYC).", "HSEsol single point with band energies (5 atoms, 243 k-points, bands at 6 k-points): 43 s on 16 vCPUs (AMD EPYC).", "Together these used 68 vCPU-minutes."]}}